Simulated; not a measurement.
{"subject": "Diffusion of Ge in place of Si, with one Si vacancy, along the Σ5 (210)[001] symmetric tilt boundary of NiSi2 (fluorite)", "series": ["Vacancies, alone or with a guest, diffusing along the Σ5 (210)[001] symmetric tilt boundary of NiSi2 (fluorite), in which the moving element changes", "Diffusion of Ge in place of Si, with one Si vacancy, along grain boundaries of NiSi2 (fluorite), in which the boundary changes"], "method": "Plane-wave PAW r²SCAN, at a cutoff of 480 eV, with no spin–orbit coupling, zero-point energy, tunnelling or entropy. The periodic cell has 252 sites and one defect, 10.8 Å from its images. Its size is fixed, as are the atoms at its second boundary, 12.9 Å away. The perfect crystal's cell has 96 sites, and meshes that are about as dense. A learned potential proposed the defect's forms and the hops between them, some of several atoms at once, within about 4.5 Å of the boundary. An optimiser of ours then relaxed on r²SCAN's forces the forms that might be lowest, and the forms and saddles of the lowest routes, aiming at 0.03 eV/Å, on 3 k-points and with a Gaussian smearing of 0.25 eV. Those runs had no spin. It passed by those of the host's hops that the potential, corrected by the case's DFT results, put about 0.3 eV or more under their route's top. For some lesser hop it found only a path that stays under the route's top, and no saddle. Hops in which atoms pass from site to site in a ring round the cell, or that take an antisite about half its width from the rest of the defect, were left out. Each relaxed hop was traced from end to end, in steps that move no atom by more than about 1 Å, so a short one may have no points but its ends and its top. No frequencies were calculated. Each energy is a single point on 19 k-points, with a search for lower electronic states, extrapolated from a smearing of 0.15 eV. There the program solves a few k-points and interpolates to the rest, and the search's trials take a coarser mesh. The other methods are such single points on r²SCAN's deciding structures, on 19 k-points, scaled to their own volume of NiSi2: PBEsol (360 eV, lengths × 1.0007) and RPBE (360 eV, lengths × 1.0174). Lengths, charges and moments are r²SCAN's. A route is a chain of hops that carries Ge on without end, at least partly along the named direction, and its migration barrier is its highest point over that defect's lowest form. A guest and its vacancy or extra atom travel together, within about half the cell's width, so routes on which they part are left out. Of the host's atoms only Si was sent from site to site, so forms and routes with antisites weren't sought, though any that turned up count. They could raise or lower the barrier. Each migration barrier counts from the lowest state in its own cell, so where the boundary binds the mover it can have a higher one than the crystal and still carry more.", "known_errors": "In random cases without a gap, a second search, twice as hard and on another potential, changed the easiest direction's value by 0.03 eV on average (2% of the mean value), and by over 0.1 eV in 4 of 32, and the other direction's by 0.02 eV on average (1% of the mean value), and by over 0.1 eV in 3 of 32. In tests, mostly of metals' grain boundaries, a new search in a cell of about twice the area changed the easiest direction's value by 0.15 eV on average (8% of the mean value), and by over 0.1 eV in 7 of 12, and the other direction's by 0.13 eV on average (6% of the mean value), and by over 0.1 eV in 3 of 11. One ordered boundary or interface at 0 K isn't a real one, which is more disordered and has many routes. ", "lab_check": "Too few measurements could be compared to pass or fail our migration barriers in conducting compounds. The mean error of r²SCAN was 1.56 eV for 3 loosely measured activation energies of guests in films of TiN (205% of their size, with all of ours too high). Such measurements disagree widely, and a film may have open gaps between its grains.", "clean_boundary": {"method": "r²SCAN", "crystal": "fluorite", "sigma": 5, "disorientation_deg": 36.87, "energy_J_m2": 0.953, "excess_volume_A": 0.22, "roomiest_hole_radius_A": 2.45, "roomiest_hole_radius_in_the_bulk_A": 2.33, "repeat_in_coincidence_cells": 2, "found_by": "A search of 6,243 trials on interatomic potentials, ranked by the learned PET-MAD, varied the grains' slide, the boundary's number of atoms and its repeat, at the crystal's composition. r²SCAN relaxed the lowest candidates, and this is the lowest of those that ended soundly, or the simplest that ties with it. Another form lies within 3% of its energy.", "parted_faces": "That work of separation is to the faces that its cut leaves. "}, "in_the_perfect_crystal": [{"defect": "Ge in place of Si, with one Si vacancy", "searched": {"PET-MAD": {"starts": 97, "forms": 5, "paths": 5}, "r²SCAN": {"forms": 2, "paths": 2}}, "forms": [{"form": "A", "Ge": {"neighbours_A": {"Ni": [2.35, 2.35, 2.46, 2.46], "Si": [2.71, 2.72, 2.72, 2.72, 2.86]}, "next_atom_beyond_those_A": 3.63, "Voronoi_volume_A3": 16.2, "from_the_nearest_Si_site_A": 0.17, "Bader_charge_e": 0.2}, "emptiest_Si_site_before_it_was_emptied": {"neighbours_A": {"Ni": [2.33, 2.33, 2.33, 2.33], "Si": [2.69, 2.69, 2.69, 2.69, 2.69, 2.69]}, "next_atom_beyond_those_A": 3.81, "Voronoi_volume_A3": 14.0}, "nearest_atom_to_that_site_now_A": 2.42, "Ge_to_that_A": 2.53, "over_the_lowest_form_eV": {"r²SCAN": 0.0}}, {"form": "B", "Ge": {"neighbours_A": {"Ni": [2.34, 2.39, 2.39, 2.4], "Si": [2.71, 2.71, 2.72, 2.73, 2.73, 2.73]}, "next_atom_beyond_those_A": 3.8, "Voronoi_volume_A3": 14.6, "from_the_nearest_Si_site_A": 0.01, "Bader_charge_e": 0.19}, "emptiest_Si_site_before_it_was_emptied": {"neighbours_A": {"Ni": [2.33, 2.33, 2.33, 2.33], "Si": [2.69, 2.69, 2.69, 2.69, 2.69, 2.69]}, "next_atom_beyond_those_A": 3.81, "Voronoi_volume_A3": 14.0}, "nearest_atom_to_that_site_now_A": 2.42, "Ge_to_that_A": 3.8, "over_the_lowest_form_eV": {"r²SCAN": 0.21}}], "main_hops": [{"hop": 1, "between_forms": ["A", "A"], "atoms_that_move_A": [["Ge", 2.36]], "Ge_at_the_top": {"neighbours_A": {"Ni": [2.17, 2.17]}, "next_atom_beyond_those_A": 2.97, "Voronoi_volume_A3": 18.2, "Bader_charge_e": 0.44}, "top_over_its_two_ends_eV": {"r²SCAN": [1.04, 1.04]}, "top_over_the_lowest_form_eV": {"r²SCAN": 1.04}}, {"hop": 2, "between_forms": ["A", "B"], "atoms_that_move_A": [["Si", 2.51]], "Si_at_the_top": {"neighbours_A": {"Ni": [2.13, 2.13]}, "next_atom_beyond_those_A": 2.8, "Voronoi_volume_A3": 17.5, "Bader_charge_e": 0.67}, "top_over_its_two_ends_eV": {"r²SCAN": [1.44, 1.23]}, "top_over_the_lowest_form_eV": {"r²SCAN": 1.44}}], "lowest_route_in_any_direction": {"hops_in_a_repeat": 6, "repeat_A": 3.8, "highest_hop": 2, "migration_barrier_eV": {"r²SCAN": 1.44, "PBEsol": 1.3, "RPBE": 1.26}}}], "at_the_boundary": [{"defect": "Ge in place of Si, with one Si vacancy", "searched": {"PET-MAD": {"starts": 671, "forms": 424, "paths": 712}, "r²SCAN": {"forms": 65, "paths": 45, "further_tops_looked_at": 22}}, "forms": [{"form": "A", "Ge": {"height_A": 1.68, "neighbours_A": {"Ni": [2.36, 2.46, 2.6, 2.63], "Si": [2.56, 2.82, 2.91, 2.94]}, "next_atom_beyond_those_A": 3.17, "Voronoi_volume_A3": 18.1, "from_the_nearest_Si_site_A": 0.25, "Bader_charge_e": 0.17}, "emptiest_Si_site_before_it_was_emptied": {"height_A": 0.16, "neighbours_A": {"Ni": [2.28, 2.33, 2.39], "Si": [2.48, 2.56, 2.58, 2.59, 2.63, 2.89]}, "next_atom_beyond_those_A": 3.53, "Voronoi_volume_A3": 14.2}, "nearest_atom_to_that_site_now_A": 2.36, "Ge_to_that_A": 2.36, "over_the_lowest_form_eV": {"r²SCAN": 0.0}}, {"form": "B", "Ge": {"height_A": 0.94, "neighbours_A": {"Ni": [2.46, 2.48, 2.48, 2.73], "Si": [2.59, 2.73, 2.84, 3.03]}, "next_atom_beyond_those_A": 3.22, "Voronoi_volume_A3": 18.1, "from_the_nearest_Si_site_A": 0.38, "Bader_charge_e": 0.19}, "emptiest_Si_site_before_it_was_emptied": {"height_A": 1.02, "neighbours_A": {"Ni": [2.29, 2.31, 2.47], "Si": [2.35, 2.47, 2.63, 2.66]}, "next_atom_beyond_those_A": 3.04, "Voronoi_volume_A3": 15.1}, "nearest_atom_to_that_site_now_A": 2.03, "Ge_to_that_A": 2.03, "over_the_lowest_form_eV": {"r²SCAN": 0.04}}, {"form": "C", "Ge": {"height_A": 0.11, "neighbours_A": {"Ni": [2.29, 2.36, 2.43], "Si": [2.59, 2.6, 2.65, 2.67, 2.7]}, "next_atom_beyond_those_A": 3.5, "Voronoi_volume_A3": 15.6, "from_the_nearest_Si_site_A": 0.08, "Bader_charge_e": 0.05}, "emptiest_Si_site_before_it_was_emptied": {"height_A": 0.16, "neighbours_A": {"Ni": [2.28, 2.33, 2.39], "Si": [2.48, 2.56, 2.58, 2.59, 2.63, 2.89]}, "next_atom_beyond_those_A": 3.53, "Voronoi_volume_A3": 14.2}, "nearest_atom_to_that_site_now_A": 2.36, "Ge_to_that_A": 2.82, "over_the_lowest_form_eV": {"r²SCAN": 0.32}}, {"form": "D", "Ge": {"height_A": 0.16, "neighbours_A": {"Ni": [2.36, 2.38, 2.49], "Si": [2.5, 2.58, 2.6, 2.7, 2.73]}, "next_atom_beyond_those_A": 3.48, "Voronoi_volume_A3": 15.8, "from_the_nearest_Si_site_A": 0.09, "Bader_charge_e": -0.06}, "emptiest_Si_site_before_it_was_emptied": {"height_A": 0.1, "neighbours_A": {"Ni": [2.27, 2.33, 2.35], "Si": [2.49, 2.56, 2.6, 2.61, 2.64, 2.89]}, "next_atom_beyond_those_A": 3.47, "Voronoi_volume_A3": 14.2}, "nearest_atom_to_that_site_now_A": 1.84, "Ge_to_that_A": 2.86, "host_atoms_well_off_their_sites": 1, "over_the_lowest_form_eV": {"r²SCAN": 0.58}}, {"form": "E", "Ge": {"height_A": 0.18, "neighbours_A": {"Ni": [2.33, 2.35, 2.48], "Si": [2.5, 2.59, 2.6, 2.69, 2.74]}, "next_atom_beyond_those_A": 3.47, "Voronoi_volume_A3": 15.6, "from_the_nearest_Si_site_A": 0.09, "Bader_charge_e": -0.05}, "emptiest_Si_site_before_it_was_emptied": {"height_A": 0.1, "neighbours_A": {"Ni": [2.27, 2.33, 2.35], "Si": [2.49, 2.56, 2.6, 2.61, 2.64, 2.89]}, "next_atom_beyond_those_A": 3.47, "Voronoi_volume_A3": 14.2}, "nearest_atom_to_that_site_now_A": 2.3, "Ge_to_that_A": 2.9, "over_the_lowest_form_eV": {"r²SCAN": 0.72}}, {"form": "F", "Ge": {"height_A": 0.17, "neighbours_A": {"Ni": [2.31, 2.41, 2.48], "Si": [2.48, 2.6, 2.67, 2.69, 2.75, 2.97]}, "next_atom_beyond_those_A": 3.42, "Voronoi_volume_A3": 15.3, "from_the_nearest_Si_site_A": 0.09, "Bader_charge_e": 0.01}, "emptiest_Si_site_before_it_was_emptied": {"height_A": 1.93, "neighbours_A": {"Ni": [2.33, 2.36, 2.38, 2.45], "Si": [2.56, 2.63, 2.67, 2.79, 2.83]}, "next_atom_beyond_those_A": 3.15, "Voronoi_volume_A3": 14.9}, "nearest_atom_to_that_site_now_A": 2.42, "Ge_to_that_A": 3.89, "over_the_lowest_form_eV": {"r²SCAN": 0.89}}], "main_hops": [{"hop": 1, "between_forms": ["D", "C"], "atoms_that_move_A": [["Ge", 2.8], ["Si", 1.03]], "Ge_at_the_top": {"height_A": 0.19, "neighbours_A": {"Ni": [2.29, 2.31, 2.75], "Si": [2.55, 2.57, 2.8, 2.87]}, "next_atom_beyond_those_A": 3.23, "Voronoi_volume_A3": 16.7, "Bader_charge_e": 0.1}, "top_over_its_two_ends_eV": {"r²SCAN": [0.59, 0.84]}, "top_over_the_lowest_form_eV": {"r²SCAN": 1.17}}, {"hop": 2, "between_forms": ["one that isn't listed", "one that isn't listed"], "atoms_that_move_A": [["Si", 2.19]], "Si_at_the_top": {"height_A": 1.45, "neighbours_A": {"Ni": [2.26, 2.27], "Si": [2.47, 2.66]}, "next_atom_beyond_those_A": 2.89, "Voronoi_volume_A3": 17.6, "Bader_charge_e": 0.33}, "top_over_the_lowest_form_eV": {"r²SCAN": 1.23}}, {"hop": 3, "between_forms": ["one that isn't listed", "A"], "atoms_that_move_A": [["Si", 2.88]], "Si_at_the_top": {"height_A": 0.23, "neighbours_A": {"Ni": [2.18, 2.19]}, "next_atom_beyond_those_A": 2.55, "Voronoi_volume_A3": 16.1, "Bader_charge_e": 0.46}, "top_over_the_lowest_form_eV": {"r²SCAN": 1.28}}, {"hop": 4, "between_forms": ["one that isn't listed", "one that isn't listed"], "atoms_that_move_A": [["Si", 2.37], ["Si", 1.41]], "Si_at_the_top": {"height_A": 0.94, "neighbours_A": {"Ni": [2.27, 2.35], "Si": [2.46, 2.62, 2.65]}, "next_atom_beyond_those_A": 2.99, "Voronoi_volume_A3": 16.1, "Bader_charge_e": 0.24}, "top_over_the_lowest_form_eV": {"r²SCAN": 1.32}}, {"hop": 5, "between_forms": ["E", "F"], "atoms_that_move_A": [["Si", 2.29]], "Si_at_the_top": {"height_A": 0.76, "neighbours_A": {"Ni": [2.21, 2.22]}, "next_atom_beyond_those_A": 2.51, "Voronoi_volume_A3": 17.5, "Bader_charge_e": 0.4}, "top_over_its_two_ends_eV": {"r²SCAN": [0.62, 0.45]}, "top_over_the_lowest_form_eV": {"r²SCAN": 1.34}}], "lowest_route_along_[001]": {"hops_in_a_repeat": 33, "repeat_A": {"[001]": 2.69, "[1-20]": 6.02}, "highest_hop": 5, "migration_barrier_eV": {"r²SCAN": 1.34, "PBEsol": 1.28, "RPBE": 1.19}}, "lowest_route_along_[1-20]": {"hops_in_a_repeat": 33, "repeat_A": {"[001]": 2.69, "[1-20]": 6.02}, "highest_hop": 5, "migration_barrier_eV": {"r²SCAN": 1.34, "PBEsol": 1.28, "RPBE": 1.19}}}], "result": {"in the perfect crystal": {"migration_barrier_eV": {"r²SCAN": 1.44, "PBEsol": 1.3, "RPBE": 1.26}}, "along [001]": {"migration_barrier_eV": {"r²SCAN": 1.34, "PBEsol": 1.28, "RPBE": 1.19}}, "along [1-20]": {"migration_barrier_eV": {"r²SCAN": 1.34, "PBEsol": 1.28, "RPBE": 1.19}}, "segregation_energy_eV_negative_if_bound": {"r²SCAN": -0.27, "PBEsol": -0.33, "RPBE": -0.41}, "easiest_top_over_the_lowest_state_in_the_perfect_crystal_eV": {"r²SCAN": 1.07, "PBEsol": 0.95, "RPBE": 0.77}, "easiest_direction_less_the_perfect_crystal_eV": {"r²SCAN": -0.1, "PBEsol": -0.02, "RPBE": -0.07}, "agreement": "In r²SCAN and RPBE the migration barrier is lower along the boundary. In PBEsol the difference is within 0.05 eV of zero. They span 0.08 eV, or 80% of the largest.", "with_the_segregation_energy_counted": {"about": "That difference plus the segregation energy is the change in the activation energy of the flux that this defect carries, while it's dilute and in equilibrium with the perfect crystal. A strongly bound one soon fills its sites, and then gains less. Another defect may carry more.", "easiest_direction_less_the_perfect_crystal_eV": {"r²SCAN": -0.37, "PBEsol": -0.35, "RPBE": -0.48}, "agreement": "The methods agree on the sign. In r²SCAN, PBEsol and RPBE that flux has a lower activation energy along the boundary. They span 0.13 eV, or 27% of the largest."}, "log10_rates": {"about": "The common logarithm of (kT/h) exp(−E/kT), per second, with that migration barrier as E. The prefactor is assumed, and entropies and correlation are left out, so it may be off by a few powers of ten. It's for a defect that is already there.", "at_100_C": {"easiest direction": {"r²SCAN": -5.2, "PBEsol": -4.4, "RPBE": -3.2, "spread": 2.0}, "perfect crystal": {"r²SCAN": -6.6, "PBEsol": -4.7, "RPBE": -4.1, "spread": 2.5}}, "at_400_C": {"easiest direction": {"r²SCAN": 3.1, "PBEsol": 3.6, "RPBE": 4.2, "spread": 1.1}, "perfect crystal": {"r²SCAN": 2.4, "PBEsol": 3.4, "RPBE": 3.7, "spread": 1.3}}}}, "structures": {"of": "Ge in place of Si, with one Si vacancy, at the boundary, relaxed in r²SCAN", "cell_A": [[10.7722, 0.0, 0.0], [5.3861, 12.0437, 0.0], [0.0, 0.0, 25.7388]], "boundary_at_z_A": 12.87, "symbols": "Ni Ni Ni Ni Ni Ni Ni Ni Ni Ni Ni Ni Ni Ni Si Si Si Si Si Si Si Si Si Si Si Si Si Si Si Si Si Si Si Si Si Si Si Si Si Si Si Si Ni Ni Ni Ni Ni Ni Ni Ni Ni Ni Ni Ni Ni Ni Ni Ni Ni Ni Ni Ni Ni Ni Ni Ni Ni Ni Ni Ni Ni Ni Ni Ni Ni Ni Ni Ni Ni Ni Ni Ni Ni Ni Ni Ni Ni Ni Ni Ni Ni Ni Ni Ni Ni Ni Ni Ni Ni Ni Ni Ni Ni Ni Ni Ni Ni Ni Ni Ni Ni Ni Si Si Si Si Si Si Si Si Si Si Si Si Si Si Si Si Si Si Si Si Si Si Si Si Si Si Si Si Si Si Si Si Si Si Si Si Si Si Si Si Si Si Si Si Si Si Si Si Si Si Si Si Si Si Si Si Si Si Si Si Si Si Si Si Si Si Si Si Si Si Si Si Si Si Si Si Si Si Si Si Si Si Si Si Si Si Si Si Si Si Si Si Si Si Si Si Si Si Si Si Si Si Si Si Si Si Si Si Si Si Si Si Si Si Si Si Si Si Si Si Si Si Si Si Si Si Si Si Si Si Si Si Si Si Si Si Si Si Ge", "lowest_form_A": [[2.7, 5.97, 0.09], [7.93, 6.08, 0.41], [4.0, 7.81, 1.36], [-0.06, 3.63, 1.92], [2.58, 9.78, 1.99], [2.78, 9.78, 24.13], [-0.1, 3.77, 24.14], [10.78, 11.99, 0.09], [16.01, 12.1, 0.41], [12.08, 13.83, 1.36], [8.02, 9.65, 1.92], [10.65, 15.8, 1.99], [10.86, 15.8, 24.13], [7.97, 9.79, 24.14], [1.38, 4.05, 0.1], [4.01, 4.06, 0.12], [-1.51, 4.12, 0.16], [4.1, 9.95, 0.28], [1.2, 1.73, 1.26], [6.46, 7.84, 1.29], [1.62, 7.74, 1.3], [3.99, 5.5, 23.76], [6.82, 5.53, 23.78], [1.36, 5.6, 23.8], [-1.44, 5.64, 23.81], [6.92, 7.82, 24.72], [3.88, 7.79, 24.83], [2.76, 2.06, 25.24], [9.46, 10.07, 0.1], [12.09, 10.08, 0.12], [6.57, 10.14, 0.16], [12.18, 15.97, 0.28], [9.27, 7.75, 1.26], [14.54, 13.86, 1.29], [9.7, 13.76, 1.3], [12.07, 11.52, 23.76], [14.9, 11.56, 23.78], [9.44, 11.62, 23.8], [6.64, 11.66, 23.81], [15.0, 13.84, 24.72], [11.96, 13.81, 24.83], [10.84, 8.08, 25.24], [0.0, 7.23, 3.01], [5.46, 7.24, 3.22], [2.66, 4.87, 4.15], [5.41, 10.86, 4.2], [2.68, 8.4, 5.48], [0.06, 2.38, 5.51], [0.01, 5.99, 6.63], [5.4, 5.96, 6.67], [5.41, 9.59, 7.75], [2.7, 3.6, 7.77], [0.02, 1.09, 9.05], [2.7, 7.14, 9.04], [0.02, 4.74, 10.24], [5.39, 4.7, 10.26], [2.59, 2.24, 11.26], [5.38, 8.32, 11.23], [2.67, 6.04, 12.95], [-2.44, 5.98, 13.29], [1.38, 4.21, 14.23], [5.35, 8.45, 14.82], [2.8, 2.23, 14.86], [5.38, 4.82, 15.88], [-0.07, 4.79, 16.1], [2.72, 7.16, 17.04], [-0.02, 1.17, 17.05], [2.7, 3.64, 18.36], [5.32, 9.66, 18.37], [5.38, 6.05, 19.51], [-0.01, 6.07, 19.55], [-0.03, 2.45, 20.62], [2.68, 8.44, 20.64], [5.38, 10.95, 21.9], [2.68, 4.9, 21.95], [5.38, 7.29, 23.11], [-0.04, 7.33, 23.14], [8.09, 13.25, 3.02], [13.54, 13.26, 3.22], [10.73, 10.89, 4.15], [13.48, 16.88, 4.2], [10.76, 14.43, 5.49], [8.14, 8.4, 5.5], [8.1, 12.01, 6.64], [13.46, 11.99, 6.67], [13.49, 15.61, 7.76], [10.79, 9.63, 7.77], [8.12, 7.13, 9.03], [10.78, 13.16, 9.08], [8.09, 10.75, 10.25], [13.49, 10.76, 10.26], [10.76, 8.29, 11.25], [13.55, 14.31, 11.27], [10.75, 12.07, 12.97], [5.49, 12.05, 13.24], [9.41, 10.15, 14.19], [13.49, 14.45, 14.78], [10.95, 8.27, 14.89], [13.44, 10.86, 15.89], [8.0, 10.81, 16.07], [10.78, 13.2, 17.0], [8.06, 7.2, 17.06], [10.78, 9.66, 18.36], [13.4, 15.68, 18.36], [13.44, 12.07, 19.51], [8.08, 12.1, 19.54], [8.05, 8.47, 20.63], [10.76, 14.46, 20.64], [13.46, 16.96, 21.9], [10.76, 10.92, 21.95], [13.46, 13.31, 23.11], [8.04, 13.35, 23.13], [3.98, 5.64, 2.29], [1.37, 5.44, 2.31], [-1.4, 5.47, 2.36], [6.72, 5.47, 2.42], [4.02, 9.02, 3.6], [1.34, 3.01, 3.65], [4.01, 3.03, 3.7], [-1.32, 3.02, 3.74], [1.33, 6.63, 4.83], [-1.32, 6.61, 4.83], [4.04, 6.6, 4.88], [6.77, 6.6, 4.91], [4.03, 4.22, 5.99], [4.05, 10.21, 5.99], [1.37, 4.22, 6.0], [-1.33, 4.2, 6.01], [6.76, 7.76, 7.27], [1.37, 1.75, 7.28], [4.05, 7.77, 7.27], [1.35, 7.79, 7.27], [-1.32, 5.36, 8.43], [1.35, 5.37, 8.43], [6.74, 5.34, 8.51], [4.08, 5.35, 8.49], [6.75, 8.92, 9.57], [1.34, 2.96, 9.56], [4.05, 8.97, 9.6], [1.37, 9.0, 9.61], [1.42, 6.52, 10.88], [-1.4, 6.54, 10.92], [4.02, 6.46, 10.93], [-1.54, 4.24, 11.84], [1.49, 4.23, 11.96], [2.62, 9.97, 12.36], [4.04, 7.98, 12.98], [1.4, 7.96, 13.01], [1.29, 2.08, 13.15], [4.17, 10.33, 14.13], [-1.08, 4.2, 14.16], [3.76, 4.3, 14.19], [1.43, 6.37, 15.17], [4.04, 6.61, 15.2], [6.81, 6.68, 15.1], [-1.32, 6.58, 15.3], [1.37, 3.01, 16.47], [4.01, 9.04, 16.54], [1.4, 9.03, 16.59], [6.69, 9.0, 16.58], [4.06, 5.41, 17.7], [6.7, 5.45, 17.67], [1.34, 5.43, 17.76], [-1.39, 5.44, 17.77], [1.35, 7.82, 18.86], [1.34, 1.83, 18.86], [4.01, 7.82, 18.87], [6.71, 7.84, 18.87], [-1.37, 4.28, 20.11], [4.01, 10.29, 20.14], [1.34, 4.27, 20.15], [4.02, 4.25, 20.16], [6.71, 6.68, 21.3], [4.04, 6.66, 21.3], [-1.35, 6.72, 21.34], [1.31, 6.7, 21.37], [-1.38, 3.1, 22.41], [4.05, 9.08, 22.43], [1.3, 3.09, 22.5], [4.04, 3.05, 22.51], [12.06, 11.66, 2.29], [9.45, 11.47, 2.31], [6.68, 11.5, 2.36], [14.8, 11.5, 2.42], [12.1, 15.04, 3.6], [9.42, 9.03, 3.65], [12.09, 9.05, 3.69], [6.76, 9.04, 3.74], [9.41, 12.65, 4.84], [6.77, 12.63, 4.84], [12.11, 12.63, 4.88], [14.85, 12.62, 4.9], [12.11, 10.24, 5.98], [12.13, 16.23, 6.01], [9.45, 10.24, 6.0], [6.76, 10.22, 6.01], [14.83, 13.77, 7.26], [9.46, 7.78, 7.27], [12.12, 13.8, 7.28], [9.44, 13.81, 7.29], [6.76, 11.36, 8.44], [9.42, 11.39, 8.45], [14.81, 11.35, 8.47], [12.14, 11.38, 8.49], [14.84, 14.96, 9.55], [9.44, 8.98, 9.57], [12.14, 14.99, 9.64], [9.41, 15.01, 9.64], [9.47, 12.54, 10.9], [6.64, 12.48, 10.96], [12.09, 12.48, 10.94], [14.89, 12.44, 10.95], [6.53, 10.17, 11.88], [9.57, 10.21, 11.95], [10.68, 16.01, 12.38], [12.07, 14.02, 12.97], [9.45, 14.0, 13.0], [14.94, 13.98, 13.04], [9.49, 8.02, 13.16], [12.27, 16.4, 14.12], [6.91, 10.13, 14.17], [11.84, 10.31, 14.17], [9.47, 12.38, 15.13], [12.08, 12.63, 15.17], [14.85, 12.6, 15.22], [6.73, 12.54, 15.26], [9.45, 9.04, 16.45], [12.11, 15.07, 16.51], [9.45, 15.04, 16.56], [14.78, 15.04, 16.6], [12.12, 11.45, 17.7], [14.77, 11.46, 17.7], [9.42, 11.45, 17.73], [6.7, 11.46, 17.76], [9.44, 13.84, 18.85], [9.41, 7.86, 18.86], [12.08, 13.84, 18.86], [14.79, 13.86, 18.87], [6.71, 10.31, 20.12], [12.09, 16.31, 20.13], [9.42, 10.29, 20.14], [12.1, 10.27, 20.16], [14.78, 12.7, 21.3], [12.11, 12.69, 21.31], [6.73, 12.74, 21.33], [9.39, 12.72, 21.36], [6.7, 9.12, 22.41], [12.12, 15.1, 22.42], [9.38, 9.11, 22.51], [12.12, 9.07, 22.51], [6.83, 6.46, 11.18]], "top_of_the_easiest_route_A": [[2.7, 5.97, 0.09], [7.93, 6.08, 0.41], [4.0, 7.81, 1.36], [-0.06, 3.63, 1.92], [2.58, 9.78, 1.99], [2.78, 9.78, 24.13], [-0.1, 3.77, 24.14], [10.78, 11.99, 0.09], [16.01, 12.1, 0.41], [12.08, 13.83, 1.36], [8.02, 9.65, 1.92], [10.65, 15.8, 1.99], [10.86, 15.8, 24.13], [7.97, 9.79, 24.14], [1.38, 4.05, 0.1], [4.01, 4.06, 0.12], [-1.51, 4.12, 0.16], [4.1, 9.95, 0.28], [1.2, 1.73, 1.26], [6.46, 7.84, 1.29], [1.62, 7.74, 1.3], [3.99, 5.5, 23.76], [6.82, 5.53, 23.78], [1.36, 5.6, 23.8], [-1.44, 5.64, 23.81], [6.92, 7.82, 24.72], [3.88, 7.79, 24.83], [2.76, 2.06, 25.24], [9.46, 10.07, 0.1], [12.09, 10.08, 0.12], [6.57, 10.14, 0.16], [12.18, 15.97, 0.28], [9.27, 7.75, 1.26], [14.54, 13.86, 1.29], [9.7, 13.76, 1.3], [12.07, 11.52, 23.76], [14.9, 11.56, 23.78], [9.44, 11.62, 23.8], [6.64, 11.66, 23.81], [15.0, 13.84, 24.72], [11.96, 13.81, 24.83], [10.84, 8.08, 25.24], [0.01, 7.23, 3.01], [5.45, 7.24, 3.21], [2.66, 4.87, 4.14], [5.41, 10.87, 4.19], [2.69, 8.41, 5.49], [0.06, 2.38, 5.48], [0.03, 6.0, 6.63], [5.38, 5.97, 6.65], [5.42, 9.62, 7.74], [2.68, 3.61, 7.77], [0.0, 1.1, 9.04], [2.69, 7.19, 9.06], [-0.01, 4.78, 10.25], [5.51, 4.64, 10.19], [2.6, 2.29, 11.26], [5.58, 8.37, 11.24], [2.57, 6.02, 13.23], [-2.45, 5.83, 13.43], [1.34, 4.14, 14.28], [5.5, 8.44, 14.85], [2.83, 2.23, 14.88], [5.36, 4.8, 15.9], [-0.07, 4.77, 16.14], [2.72, 7.16, 17.04], [-0.04, 1.16, 17.06], [2.7, 3.61, 18.37], [5.32, 9.65, 18.37], [5.36, 6.04, 19.51], [0.01, 6.06, 19.56], [-0.03, 2.44, 20.63], [2.68, 8.44, 20.65], [5.38, 10.94, 21.9], [2.68, 4.89, 21.96], [5.38, 7.29, 23.11], [-0.04, 7.33, 23.14], [8.09, 13.25, 3.01], [13.53, 13.26, 3.22], [10.74, 10.89, 4.14], [13.49, 16.89, 4.19], [10.76, 14.44, 5.49], [8.14, 8.41, 5.48], [8.1, 12.03, 6.63], [13.46, 11.99, 6.67], [13.52, 15.61, 7.73], [10.78, 9.64, 7.76], [8.1, 7.14, 8.95], [10.79, 13.17, 9.07], [8.12, 10.81, 10.23], [13.48, 10.75, 10.26], [10.64, 8.23, 11.25], [13.58, 14.29, 11.26], [10.76, 12.1, 12.97], [5.5, 12.07, 13.29], [9.43, 10.23, 14.21], [13.49, 14.4, 14.8], [10.85, 8.28, 14.88], [13.44, 10.8, 15.87], [8.02, 10.82, 16.1], [10.81, 13.18, 17.02], [8.07, 7.18, 17.12], [10.78, 9.64, 18.36], [13.39, 15.66, 18.39], [13.44, 12.05, 19.5], [8.08, 12.09, 19.54], [8.05, 8.47, 20.64], [10.76, 14.45, 20.65], [13.46, 16.96, 21.9], [10.75, 10.92, 21.95], [13.46, 13.31, 23.11], [8.04, 13.35, 23.14], [3.98, 5.64, 2.29], [1.37, 5.44, 2.31], [-1.4, 5.47, 2.36], [6.72, 5.48, 2.42], [4.02, 9.02, 3.6], [1.34, 3.01, 3.64], [4.01, 3.04, 3.7], [-1.32, 3.02, 3.73], [1.34, 6.64, 4.83], [-1.31, 6.62, 4.83], [4.03, 6.61, 4.87], [6.77, 6.6, 4.89], [4.02, 4.23, 6.01], [4.05, 10.22, 5.99], [1.37, 4.23, 5.99], [-1.3, 4.21, 5.99], [6.73, 7.77, 7.22], [1.37, 1.77, 7.27], [4.05, 7.78, 7.3], [1.36, 7.81, 7.29], [-1.31, 5.37, 8.41], [1.37, 5.41, 8.46], [6.74, 5.32, 8.42], [4.07, 5.39, 8.56], [6.79, 8.98, 9.5], [1.33, 2.99, 9.56], [4.1, 8.97, 9.65], [1.32, 8.99, 9.66], [1.49, 6.53, 10.93], [-1.54, 6.49, 10.91], [3.7, 7.56, 12.11], [6.72, 6.45, 10.77], [-1.54, 4.22, 11.86], [1.47, 4.27, 12.0], [2.68, 9.84, 12.33], [1.3, 7.94, 13.0], [1.32, 2.07, 13.16], [4.2, 10.23, 14.1], [-1.05, 4.12, 14.2], [3.78, 4.27, 14.19], [1.37, 6.39, 15.23], [4.01, 6.65, 15.11], [6.77, 6.54, 15.29], [-1.32, 6.54, 15.36], [1.36, 2.99, 16.48], [4.04, 9.0, 16.49], [1.38, 8.99, 16.56], [6.74, 9.01, 16.64], [4.04, 5.4, 17.7], [6.69, 5.41, 17.72], [1.36, 5.42, 17.77], [-1.39, 5.42, 17.8], [1.36, 7.82, 18.87], [1.33, 1.81, 18.86], [4.01, 7.81, 18.87], [6.7, 7.83, 18.9], [-1.36, 4.27, 20.12], [4.01, 10.28, 20.14], [1.35, 4.25, 20.16], [4.02, 4.24, 20.16], [6.7, 6.68, 21.3], [4.03, 6.66, 21.31], [-1.35, 6.72, 21.34], [1.32, 6.69, 21.38], [-1.38, 3.09, 22.41], [4.05, 9.07, 22.43], [1.3, 3.08, 22.51], [4.04, 3.04, 22.51], [12.06, 11.66, 2.29], [9.45, 11.46, 2.3], [6.68, 11.5, 2.36], [14.8, 11.5, 2.42], [12.1, 15.04, 3.6], [9.42, 9.04, 3.64], [12.09, 9.05, 3.69], [6.75, 9.04, 3.72], [9.41, 12.66, 4.83], [6.77, 12.64, 4.83], [12.11, 12.63, 4.88], [14.85, 12.62, 4.9], [12.11, 10.24, 5.99], [12.13, 16.24, 5.99], [9.45, 10.26, 5.99], [6.76, 10.24, 5.99], [14.84, 13.77, 7.24], [9.47, 7.79, 7.23], [12.13, 13.8, 7.27], [9.44, 13.84, 7.29], [6.77, 11.4, 8.42], [9.44, 11.42, 8.42], [14.8, 11.34, 8.47], [12.15, 11.37, 8.49], [14.84, 14.98, 9.54], [9.42, 8.98, 9.54], [12.2, 14.96, 9.6], [9.42, 15.05, 9.63], [9.49, 12.59, 10.89], [6.66, 12.55, 10.89], [12.11, 12.48, 10.93], [14.9, 12.41, 10.95], [6.6, 10.32, 11.87], [9.58, 10.25, 11.95], [10.67, 16.04, 12.33], [12.08, 14.03, 12.96], [9.45, 14.02, 12.98], [14.93, 13.95, 13.05], [9.37, 8.05, 13.15], [12.22, 16.3, 14.15], [6.9, 10.27, 14.21], [11.84, 10.28, 14.12], [9.49, 12.4, 15.15], [12.09, 12.58, 15.16], [14.84, 12.54, 15.21], [6.74, 12.58, 15.31], [9.42, 9.03, 16.48], [12.11, 15.04, 16.53], [9.46, 15.02, 16.58], [14.76, 15.02, 16.62], [12.14, 11.41, 17.69], [14.76, 11.42, 17.69], [9.44, 11.45, 17.75], [6.69, 11.45, 17.78], [9.44, 13.83, 18.86], [9.43, 7.84, 18.89], [12.09, 13.82, 18.87], [14.78, 13.84, 18.88], [6.71, 10.3, 20.12], [12.08, 16.3, 20.14], [9.42, 10.28, 20.15], [12.1, 10.26, 20.16], [14.78, 12.69, 21.3], [12.11, 12.68, 21.31], [6.73, 12.74, 21.34], [9.39, 12.71, 21.37], [6.7, 9.12, 22.42], [12.13, 15.09, 22.43], [9.38, 9.11, 22.51], [12.12, 9.07, 22.51], [6.91, 7.84, 13.05]]}, "run_times": ["search for forms and paths on the learned potential PET-MAD, 2 runs (251 atoms): 59 to 12,341 s each on 16 vCPUs (AMD EPYC 9755, Intel Xeon).", "r²SCAN relaxations of forms, paths and saddles in the DFT code, 36 runs (251 atoms): 10 to 137 s each on one H100.", "force constants on the learned potential PET-MAD, from which DFT's optimiser starts, 28 runs (251 atoms): 106 to 1,311 s each on 8 vCPUs (AMD EPYC, AMD EPYC 9755, Intel Xeon).", "search for forms and paths on the learned potential PET-MAD, 22 runs (95 to 251 atoms): 2 to 675 s each on 8 vCPUs (AMD EPYC, AMD EPYC 9755, Intel Xeon).", "r²SCAN single point, with a search for lower electronic states, in the DFT code, 11 runs (251 atoms): 58 to 76 s each on one H100.", "PBEsol stresses of the perfect crystal, for its lattice, in the DFT code (3 atoms): 6 s on 16 vCPUs (AMD EPYC).", "PBEsol single point, with a search for lower electronic states, in the DFT code, 4 runs (251 atoms): 34 to 46 s each on one H100.", "RPBE stresses of the perfect crystal, for its lattice, in the DFT code (3 atoms): 6 s on 16 vCPUs (AMD EPYC).", "RPBE single point, with a search for lower electronic states, in the DFT code, 4 runs (251 atoms): 30 to 35 s each on one H100.", "r²SCAN single point, with a search for lower electronic states, in the DFT code (252 atoms): 59 s on one H200.", "PBEsol single point, with a search for lower electronic states, in the DFT code (252 atoms): 736 s on 16 vCPUs (AMD EPYC).", "RPBE single point, with a search for lower electronic states, in the DFT code (252 atoms): 974 s on 16 vCPUs (AMD EPYC).", "r²SCAN relaxations of forms, paths and saddles in the DFT code, 4 runs (95 atoms): 188 to 360 s each on 8 vCPUs (AMD EPYC 9755).", "r²SCAN single point, with a search for lower electronic states, in the DFT code, 5 runs (95 to 96 atoms): 488 to 885 s each on 8 vCPUs (AMD EPYC, AMD EPYC 9755).", "PBEsol single point, with a search for lower electronic states, in the DFT code, 3 runs (95 to 96 atoms): 212 to 272 s each on 8 vCPUs (AMD EPYC, AMD EPYC 9755).", "RPBE single point, with a search for lower electronic states, in the DFT code, 3 runs (95 to 96 atoms): 197 to 258 s each on 8 vCPUs (AMD EPYC, AMD EPYC 9755)."]}